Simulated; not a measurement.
{"formula": "Y2Al3Si", "space_group": "Pmm2", "property": "Bader charges", "method": {"name": "r²SCAN, with Bader's analysis of the density", "program": "our DFT code", "known_error": "In our tests on over 100 crystals, our DFT code's and VASP's mean charges of an element differed by 0.01 e in the median, and by about 0.3 e at most, in perchlorates, where our DFT code's match a calculation with all the electrons."}, "notes": ["A Bader charge is not an oxidation state: in a salt it's usually smaller, and in an alloy it also counts how the atoms share the space.", "Our own script averages the atoms' charges, and gives any maximum of the density on a bond between two like atoms of a non-metal or metalloid to those atoms.", "Electrons between the atoms, as in an electride, count as an atom's unless the density has a maximum there."], "caution": "Some of these results are doubtful; see the notes after them.", "values": {"mean_charges_e": {"Y": 1.55, "Al": null, "Si": -2.57}, "mean_basin_volumes_Å3": {"Y": 16.9, "Al": 16.6, "Si": 31.9}, "electrons_outside_the_atoms_per_formula_unit": null}, "structure": {"cell": {"a": 4.002, "b": 4.265, "c": 7.401}, "sites": [["Y", "1a", 0, 0, 0], ["Y", "1b", 0, 0.5, 0.4838], ["Al", "1c", 0.5, 0, 0.3225], ["Al", "1c", 0.5, 0, 0.6599], ["Al", "1d", 0.5, 0.5, 0.8307], ["Si", "1d", 0.5, 0.5, 0.1588]], "relaxed_in": "r²SCAN", "starting_structure": "a calculated one from the Alexandria database"}, "ground_state": {"method": "r²SCAN", "program": "our DFT code", "energy_above_hull_meV_per_atom": 44, "magnetic_order": "none"}, "notes_on_the_results": {"notes": ["The density has maxima away from the nuclei, whose 1.91 electrons per formula unit belong to no atom.", "Some are so faint that a small change of the density could remove them. Al has +0.46 e with them and about −0.18 without, so its charge is not settled.", "The basins leave out 9% of the cell, where the density is under 0.001 electrons per bohr³ or belongs to no atom."]}, "run_times": {"this_property": ["Our DFT code, r²SCAN single point with Bader charges (6 atoms, 720 k-points): 29 s on 4 vCPUs (AMD EPYC)."]}}